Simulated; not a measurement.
{"formula": "Mg3Bi2", "space_group": "P-3m1", "property": "point defect", "of": {"defect": "Sc on Mg's site", "site": ["Mg", "1a", 0, 0, 0]}, "method": {"name": "HSE06 supercell at one k-point, with the atoms held where r²SCAN+rVV10 left them after a search in PBEsol, and corrected for its size", "program": "VASP 6.6.1, with our DFT code for the band gap and the permittivities, and pydefect 0.10.1 for the correction"}, "notes": ["Charges from +1 to −1 were calculated, in a supercell of 50 atoms whose images lie 10.9 Å apart. There, at one mean-value k-point, away from Γ, VASP relaxed eleven defect structures with PBEsol, and then, with r²SCAN+rVV10, the best at each charge that the defect held. A relaxation stops, often at its first step in the second functional, once it is predicted to gain under 4 meV more in the first or 8 meV in the second, and that gain is counted. One that runs out of steps may have up to 50 meV left. The size correction (after Kumagai and Oba) uses a static permittivity of 27 to 31 by axis, from our DFT code's perturbation theory with r²SCAN. That functional gives this crystal a direct gap of only 0.47 eV, so the permittivity is a rough one, from a coarse k-mesh that avoids the points of high symmetry. Of two sites it is on the one that is lowest at a charge of +1, by 0.37 eV in PBEsol. Its other charges were started only there, and on another site its levels may differ.", "Only the nearest neighbours are listed, so longer bonds may be left out.", "The remaining notes are on the crystal's structure and ground state.", "Without spin–orbit coupling, the gap in r²SCAN+rVV10 of a compound of Pb, Bi or Po can be far wider than the real one, as it is in PbTe and Bi₂Te₃.", "With spin–orbit coupling a gap in r²SCAN+rVV10 is usually too narrow, so it needn't be nearer the real one than the gap without."], "caution": "Some of these results are doubtful; see the notes after them.", "values": {"host_band_gap_eV": 0.24, "stable_charges": [1, 0], "further_charges_may_be_stable": true, "transition_levels": [{"charges": "+1/0", "above_valence_band_eV": null, "below_conduction_band_eV": null}]}, "structure": {"cell": {"a": 4.647, "c": 7.373}, "sites": [["Mg", "1a", 0, 0, 0], ["Mg", "2d", "1/3", "2/3", 0.3711], ["Bi", "2d", "1/3", "2/3", 0.7773]], "relaxed_in": "r²SCAN+rVV10", "starting_structure": "a calculated one from the Materials Project"}, "ground_state": {"method": "r²SCAN+rVV10", "program": "our DFT code", "energy_above_hull_meV_per_atom": 0, "magnetic_order": "none"}, "notes_on_the_results": {"notes": ["VASP then ran HSE06 on three of the defect's structures and on the perfect cell, with the atoms held. Those are the states that were stable in r²SCAN or might become so, with any other spin that lay lowest in PBEsol but that neither of the two could hold, and the hybrid hasn't tested any other charge. The valence-band top is the perfect cell's highest level, moved by r²SCAN's step from its k-point to the true top, and the gap of 0.2 eV is HSE06's by our DFT code. Spin–orbit coupling is left out, and may narrow that gap by up to about 1 eV.", "As the Fermi level rises through the gap, the defect's charge goes from +1 to 0. (+1/0) isn't settled: at a charge of 0, not every starting structure settled in the search for a distortion that traps its electron. It isn't known whether the defect can turn negative.", "Counting from the valence-band top, the study from r²SCAN+rVV10's energies, in the same gap, has (+1/0) not settled.", "At a charge of +1, it has 6 Bi at 3.10 to 3.14 Å and 6 Mg at 3.85 to 3.89 Å, where Mg had 6 Bi at 3.15 Å and 6 Mg at 3.83 Å.", "Where Sc has a partly filled d or f shell, its levels are less sure, since its structures and spins come from semilocal functionals, and a hybrid too can misplace such a shell. At a charge of −1 the extra electrons spread widely from each of the search's usual starting structures that settled in PBEsol, whose conduction band lies too low. So four distorted starting structures were relaxed again at a k-point where that band lies 0.52 eV higher. None gave a settled structure with those electrons localised in the gap. A DX centre isn't ruled out.", "These further numbers aren't settled. By HSE06's own states, at +1, 0 and −1, (+1/0) lies 0.02 eV inside the conduction band. The energy of so spread an electron depends on the cell. At its one k-point, the perfect crystal's lowest empty level lies 0.23 eV above the conduction-band bottom, and the electron gains up to 0.09 eV by exchange with itself.", "The remaining notes are on the crystal's structure and ground state.", "Spin–orbit coupling takes the ground state's density of states at the Fermi level from 0.00 to 0.03 per eV per atom."], "on_the_method": {"known_error": "Twenty donors' levels were 0.13 eV from measured ones on average, but the eight deeper than 0.1 eV were 0.3 off and the worst 1.2."}}, "run_times": {"this_property": ["Our DFT code, r²SCAN single point, 2 runs (5 atoms): 4 s (75 k-points) and 11 s (320 k-points) on 4 vCPUs (Intel Xeon).", "Our DFT code, r²SCAN single point with band energies, 4 runs (5 atoms, 240 k-points): from 4 s (bands at 4 k-points) to 10 s (bands at 118 k-points) on 4 vCPUs, summing to 24 s.", "Our DFT code, HSE06 single point with band energies, 4 runs (5 atoms, 144 k-points): from 16 s (bands at 2 k-points) to 49 s (bands at 4 k-points) on 16 vCPUs, summing to 2.3 min.", "Our DFT code, r²SCAN single point with band energies (5 atoms, 196 k-points, bands at 4 k-points): 6 s on 4 vCPUs (Intel Xeon).", "Our DFT code, r²SCAN DFPT permittivity and Born charges with their ground state (5 atoms, 75 k-points): 2.3 min on 4 vCPUs (Intel Xeon).", "Our DFT code, r²SCAN DFPT Γ-point phonons with their ground state (5 atoms, 75 k-points): 4.1 min on 4 vCPUs (Intel Xeon).", "pydefect, finite-size charge corrections, 13 runs: 2 to 3 s each on 4 vCPUs, summing to 30 s.", "Its runs, timed or not, include those on the perfect crystal, and the semilocal search for the defect's structures."]}}